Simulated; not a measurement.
{"formula": "Sr3NiAu", "space_group": "C2/m", "property": "Mössbauer parameters", "of": {"nucleus": "197Au"}, "method": {"name": "r²SCAN", "program": "dft", "known_error": "Those of linear gold(I) were 11 to 38% too small, and those of square-planar gold(III) up to 1.9 mm/s off, most of all where the measured one is near zero. These runs use the DFT code's usual PAW data, as the ground state did."}, "notes": ["The hyperfine field rests on the calculated magnetic order, leaves out its orbital and dipolar parts, which can be as large, and isn't given as a value. It has hardly been tested at this nucleus, and may be several times off.", "Spin–orbit coupling is left out, which can move the gradients at and beside Au. In our tests it moved some heavy elements' by next to nothing, and Bi's in Bi₂Se₃ by over half.", "The gradients are those of the magnetic state, whose order, uneven filling of the orbitals or slight distortion can give a site a gradient or an asymmetry that the structure's symmetry forbids.", "The line was fitted to shifts from −1.47 to +2.45 mm/s, so one outside that range may be further off."], "caution": "The crystal's structure or ground state is in some doubt; see the notes after the results.", "values": {"sites": {"Au": {"isomer_shift_mm_per_s": null, "quadrupole_splitting_mm_per_s": -0.62, "Vzz_1e21_V_per_m2": -5.75, "asymmetry": 0.26, "Vzz_axis": "at 26° to its shortest bond (to Au)", "contact_hyperfine_field_T": null}}}, "structure": {"cell": {"a": 18.157, "b": 4.144, "c": 9.405, "beta": 100.34}, "sites": [["Sr", "4i", 0.058, 0, 0.3444], ["Sr", "4i", 0.2188, 0, 0.7054], ["Sr", "4i", 0.3945, 0, 0.0422], ["Ni", "4i", 0.235, 0, 0.0305], ["Au", "4i", 0.4258, 0, 0.3906]], "relaxed_in": "r²SCAN", "starting_structure": "a calculated one from the Alexandria database"}, "ground_state": {"method": "r²SCAN", "program": "dft", "energy_above_hull_meV_per_atom": 69, "magnetic_order": "ferromagnetic", "kind_of_order_is_decided_in_this_method": false}, "notes_on_the_results": {"notes": ["The parameters are for atoms at rest. Velocities are for the γ ray of 77.3 keV. The splitting has the sign of eQVzz, for the ground level's tabulated quadrupole moment Q of +547 mb (Stone, IAEA, INDC(NDS)-0833, 2021).", "At Au the isomer shift comes out as +7.06 mm/s.", "At Au the calculation gives a contact hyperfine field of −1.4 T, counted as positive along the crystal's net spin moment.", "The isomer shift is against a source in Pt, from the density at the nucleus by a straight line that is fitted to the measured shifts of 12 sites. It misses those by nearly a fifth of their range, so the shift isn't given as a value.", "The remaining notes are on the crystal's structure and ground state.", "The crystal's relaxation moved far from the starting structure.", "The magnetic order is undecided, since the lowest states are too close to rank with confidence. DFT often gives a metal weak moments that the real one lacks, so this one's may not be real."]}, "run_times": {"this_property": ["r²SCAN single point with electric field gradients (10 atoms, 1,280 k-points, spin-polarised): 4.2 min on 16 vCPUs (Intel Xeon).", "r²SCAN single point with electric field gradients on a coarser k-mesh as a check (10 atoms, 576 k-points, spin-polarised): 2.8 min on 16 vCPUs (Intel Xeon).", "Together these used 1.9 vCPU-hours."]}}